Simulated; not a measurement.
{"formula": "BeCN2", "space_group": "I-4m2", "property": "effective masses", "method": {"name": "r²SCAN without spin–orbit coupling or phonons, as the bare bands' conductivity masses, averaged over each edge's carriers at 300 K", "program": "The DFT code and BoltzTraP2 26.3.1", "known_error": "In our tests against HSE06 with spin–orbit coupling, r²SCAN's mean masses were 8% off for the electrons of 12 semiconductors and 13% off for the holes of nine, which were mostly too light."}, "notes": ["A carrier's mass is the harmonic mean over directions.", "The distance to the next band is the least at one k-point, among the states within 0.1 eV of the edge.", "Coordinates of k are in the reciprocal axes of the conventional cell.", "The remaining notes are on the crystal's structure and ground state.", "The gap in r²SCAN is typically 20 to 30% too narrow, by our tests."], "caution": "The crystal's structure or ground state is in some doubt; see the notes after the results.", "values": {"electron_mass_mₑ": 0.75, "electron_masses_by_direction_mₑ": {"in the ab plane": 1.7, "along c": 0.36}, "electron_density_of_states_mass_mₑ": 1.7, "effective_density_of_conduction_states_at_300_K_per_cm3": 5.3e+19, "conduction_bottom_at": "zone-boundary point k = (0.5, 0.5, 0)", "distance_to_the_next_conduction_band_eV": 1.94, "hole_mass_mₑ": 0.82, "hole_masses_by_direction_mₑ": {"in the ab plane": 1.3, "along c": 0.46}, "hole_density_of_states_mass_mₑ": 2.7, "effective_density_of_valence_states_at_300_K_per_cm3": 1.1e+20, "valence_top_at": "zone-boundary point k = (0, 0, 1)", "distance_to_the_next_valence_band_eV": 0.0}, "structure": {"cell": {"a": 2.97, "c": 8.571}, "sites": [["Be", "2a", 0, 0, 0], ["C", "2c", 0, 0.5, 0.25], ["N", "4f", 0, 0.5, 0.1076]], "relaxed_in": "r²SCAN", "starting_structure": "a calculated one from the Alexandria database"}, "ground_state": {"method": "r²SCAN", "program": "dft", "energy_above_hull_meV_per_atom": 57, "magnetic_order": "none"}, "notes_on_the_results": {"notes": ["Two bands meet at the valence top.", "The remaining notes are on the crystal's structure and ground state.", "The crystal lies 57 meV per atom above another structure of this formula, one from our own calculations in space group Cmc2_1."]}, "run_times": {"this_property": ["r²SCAN single point with band energies, 6 runs (4 atoms, 243 k-points): from 4 s (bands at 1 k-point) to 8 s (bands at 320 k-points) on 4 vCPUs (AMD EPYC), summing to 38 s.", "BoltzTraP2, band interpolation and Boltzmann transport (4 atoms, 3 bands, 650 irreducible k-points): 15 s on 4 vCPUs (AMD EPYC).", "Together these used 3.5 vCPU-minutes."]}}